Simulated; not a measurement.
{"material": "amorphous SiO₂/largely crystalline HfO₂ with an oxide layer of 75% Li and 25% Ba", "family": "dipole layers between amorphous silica and largely crystalline hafnia", "design": {"dopant": "Li", "codopant": "Ba", "share": 25}, "added_cations_1e14_per_cm2": {"Ba": 1.81, "Li": 5.44}, "method": "Learned potentials made this structure. NEP89 quenched the two films, and PET-MAD relaxed them, and then, with every mass set to 25 u, melted the middle of the stack at 5000 K, held it at 3200 K for 4.5 ps, cooled it to 1400 K in 9 ps and then to 100 K, and relaxed it. r²SCAN at 500 eV (PAW, Γ point, dipole correction) then relaxed it for up to 12 steps, towards 0.12 eV/Å. Atoms tagged 0 stayed where the potentials put them, and those tagged 2 moved as one body. The undoped stacks' and crystalline oxides' values were calculated beforehand in the DFT code, with the same PAW files. A threshold shift is the vacuum step of a blank, which is the same stack with a layer of HfO₂, less this stack's.", "check_against_measurements": "This method missed its check: for six elements, differences between mean shifts were 0.32 V off, where 0.25 was allowed and predicting no change gives 0.44. That supports a large change's direction, and not its size. The other quantities are unchecked. No measured shift was compared for Ba. No measured shift was compared for Li.", "limits": "There is no silicon channel, gate metal or fixed charge, and the layer was put at the interface by hand. The potentials have no explicit long-range electrostatics. PET-MAD's energies favour large dipoles more than r²SCAN's do, so it probably exaggerates differences between layers. The slab's free faces can set its gap. The melt's height is fixed by an assumed volume for each oxide, which the added thickness mostly repeats.", "note": "This is one small glass. Its step scatters from glass to glass by 0.6 to 1.2 V, depending on the layer, so only the mean of many is a prediction. A state's shares are as the DFT code divides it among the atoms, and another division would give other shares.", "zero_of_the_shifts": "The blank only adds HfO₂ to HfO₂, which should shift nothing, yet its vacuum step lies 0.26 ± 0.05 V from that of the stack with no layer, for an unknown cause. So the zero of these shifts is unsure by about that much, and those from the blank were mostly more negative than the measured ones.", "threshold_shift_of_all_cells_V": {"mean": -1.077, "standard_error": 0.077, "cells": 126, "mean_from_the_stack_with_no_layer": -0.805}, "r2SCAN": {"vacuum_step_hafnia_less_silica_eV": 0.252, "slab_gap_eV": 3.768, "highest_filled_state_shares": {"Si": 0.0, "O": 0.96, "Hf": 0.04, "Ba": 0.0, "Li": 0.0}, "lowest_empty_state_shares": {"Si": 0.33, "O": 0.62, "Hf": 0.01, "Ba": 0.01, "Li": 0.04}, "threshold_shift_V": -0.873, "largest_force_left_eV_per_angstrom": 0.098, "dopants": {"Ba": {"effective_coordination_number": 6.51, "oxygen_bond_angstrom": 2.757, "share_of_its_oxygens_on_Si": 0.64, "share_of_its_oxygens_on_Hf": 0.64}, "Li": {"effective_coordination_number": 2.77, "oxygen_bond_angstrom": 1.947, "share_of_its_oxygens_on_Si": 0.77, "share_of_its_oxygens_on_Hf": 0.46}}, "Si_O_Si_bridges": 44, "oxygens_on_one_Si": 10, "O_O_bonds": 0}, "structure_from_the_learned_potentials": {"cell_angstrom": [10.5, 10.5, 28.0], "elements": "Si O O Si Si O O O O Si O O O Si O Si O Si O O O O Si O Si Si Si Si O O Si O O O Si Si Si Si O O O O Si O O O Si O O O O O O O O Si O O O O O O O O O Si O Si O Si O Si O O O Hf O O Hf O Hf Hf Hf O O Hf Hf O Hf O O O Hf O Hf O O O O O Hf Hf O O Hf O Hf O O O O O O Hf Hf O O Hf O O O O O Hf O Hf O O O Hf O Hf O O O Hf Hf O O Hf O O O O Ba Li Li O Li O Li O O Ba Li O Li", "tags": "0111101011101010110111000111001100110100100001010011111111011110001000012122112121212112222112111121222122111121111221221211222222122112121121211111111111111", "positions_angstrom": [[6.169, 8.598, 8.542], [0.173, 0.348, 11.592], [9.908, 3.109, 9.86], [9.471, 10.111, 10.855], [7.614, 8.288, 15.751], [3.147, 6.063, 6.783], [2.385, 5.167, 10.981], [7.966, 6.501, 6.039], [5.348, 8.206, 9.839], [7.785, 8.086, 12.21], [10.091, 3.768, 12.502], [3.481, 0.656, 8.202], [8.968, 9.143, 15.493], [1.668, 5.991, 7.473], [6.143, 8.256, 12.375], [1.436, 3.488, 6.174], [2.614, 7.273, 13.804], [1.303, 0.778, 12.643], [7.749, 8.847, 8.733], [4.148, 5.512, 17.27], [5.079, 1.064, 10.24], [1.392, 7.542, 11.514], [9.06, 3.06, 6.519], [9.16, 4.525, 7.164], [2.323, 1.757, 8.39], [9.474, 4.186, 11.022], [3.834, 4.963, 11.605], [1.317, 6.25, 10.47], [2.502, 4.258, 5.161], [5.231, 5.897, 5.383], [8.776, 7.83, 9.467], [7.912, 4.324, 11.115], [0.892, 1.212, 8.912], [1.892, 6.64, 8.953], [4.992, 7.823, 11.322], [9.781, 2.877, 13.855], [6.396, 6.218, 6.527], [2.334, 8.338, 12.582], [6.425, 4.864, 7.464], [9.197, 1.808, 7.553], [8.311, 7.48, 13.552], [5.918, 7.503, 7.382], [6.14, 3.351, 6.887], [2.119, 2.193, 6.838], [5.834, 2.175, 7.957], [2.992, 2.501, 9.705], [3.899, 4.96, 5.81], [3.733, 8.666, 11.852], [10.445, 3.09, 5.579], [4.702, 3.563, 6.138], [2.608, 1.52, 12.032], [5.034, 1.87, 12.506], [10.356, 5.578, 10.611], [0.607, 1.734, 13.792], [4.809, 6.23, 11.333], [4.027, 2.084, 11.13], [4.624, 3.725, 10.984], [8.874, 0.696, 9.83], [7.493, 2.953, 6.004], [3.635, 4.805, 13.191], [8.019, 7.265, 10.804], [9.965, 8.788, 10.028], [9.703, 3.921, 15.131], [9.209, 6.753, 8.371], [0.376, 6.528, 6.552], [5.028, 0.92, 8.621], [8.271, 9.652, 11.875], [9.854, 1.72, 9.035], [5.696, 10.062, 8.121], [9.309, 6.097, 6.922], [1.32, 4.409, 7.534], [3.412, 5.893, 14.41], [7.528, 9.959, 21.022], [3.907, 8.369, 17.261], [2.274, 2.224, 22.787], [5.778, 3.595, 21.312], [9.15, 6.054, 18.592], [7.514, 8.793, 17.418], [4.03, 6.178, 22.415], [2.2, 8.582, 19.224], [2.278, 3.594, 21.314], [5.506, 9.671, 17.362], [9.277, 8.845, 21.314], [5.876, 0.792, 18.504], [5.78, 5.033, 22.838], [7.522, 2.14, 18.582], [0.533, 7.174, 18.665], [7.526, 7.433, 20.83], [0.53, 6.18, 22.415], [0.525, 7.432, 20.83], [9.278, 7.475, 22.788], [5.675, 8.575, 19.16], [2.256, 9.785, 17.627], [5.78, 10.283, 22.837], [2.326, 4.573, 17.432], [3.903, 0.362, 16.894], [0.532, 5.777, 17.078], [9.333, 3.356, 19.079], [2.275, 7.473, 22.79], [7.549, 3.832, 17.191], [2.277, 8.844, 21.316], [7.53, 6.18, 22.414], [4.022, 7.432, 20.831], [7.521, 6.67, 16.05], [0.528, 0.931, 22.412], [0.528, 9.958, 21.024], [0.618, 1.905, 18.76], [6.085, 6.115, 18.446], [2.376, 0.781, 18.992], [0.672, 3.212, 17.241], [0.524, 2.182, 20.828], [4.862, 6.374, 14.902], [0.628, 0.503, 17.172], [9.533, 4.388, 17.295], [7.602, 7.277, 18.809], [9.278, 10.283, 22.838], [4.021, 2.182, 20.829], [5.964, 5.177, 16.369], [0.53, 4.709, 21.025], [2.278, 10.282, 22.838], [2.299, 3.35, 19.219], [5.775, 2.225, 22.783], [2.294, 6.072, 18.877], [4.152, 6.986, 18.714], [2.281, 5.032, 22.839], [4.028, 0.931, 22.413], [9.275, 2.225, 22.784], [4.028, 4.708, 21.024], [5.776, 7.474, 22.786], [9.278, 3.596, 21.312], [8.384, 2.06, 13.861], [7.529, 0.931, 22.411], [4.027, 9.958, 21.024], [9.279, 0.86, 19.004], [2.384, 5.109, 15.34], [5.777, 8.846, 21.313], [4.103, 1.998, 18.66], [7.523, 2.184, 20.827], [5.758, 3.198, 19.196], [9.384, 10.011, 17.504], [9.279, 5.033, 22.838], [9.38, 8.611, 19.151], [7.529, 4.71, 21.022], [0.621, 8.497, 17.15], [3.696, 2.272, 14.683], [6.365, 4.465, 10.31], [6.561, 3.075, 13.249], [3.64, 3.026, 17.067], [8.365, 0.459, 14.896], [6.222, 9.082, 15.389], [7.558, 2.736, 15.577], [1.773, 9.746, 13.194], [5.929, 3.721, 15.069], [10.47, 6.648, 14.688], [6.282, 0.74, 11.71], [8.028, 1.035, 16.807], [5.369, 7.997, 14.202]]}, "structure_after_r2SCAN": {"cell_angstrom": [10.5, 10.5, 28.0], "elements": "Si O O Si Si O O O O Si O O O Si O Si O Si O O O O Si O Si Si Si Si O O Si O O O Si Si Si Si O O O O Si O O O Si O O O O O O O O Si O O O O O O O O O Si O Si O Si O Si O O O Hf O O Hf O Hf Hf Hf O O Hf Hf O Hf O O O Hf O Hf O O O O O Hf Hf O O Hf O Hf O O O O O O Hf Hf O O Hf O O O O O Hf O Hf O O O Hf O Hf O O O Hf Hf O O Hf O O O O Ba Li Li O Li O Li O O Ba Li O Li", "tags": "0111101011101010110111000111001100110100100001010011111111011110001000012122112121212112222112111121222122111121111221221211222222122112121121211111111111111", "positions_angstrom": [[6.169, 8.598, 8.542], [0.463, 0.208, 11.55], [9.853, 3.147, 9.775], [9.678, 10.077, 10.873], [8.138, 8.007, 15.375], [3.147, 6.063, 6.783], [2.64, 5.28, 10.931], [7.966, 6.501, 6.039], [5.412, 8.14, 9.834], [7.935, 8.088, 12.245], [10.465, 3.55, 12.399], [3.481, 0.656, 8.202], [9.534, 8.888, 15.287], [1.668, 5.991, 7.473], [6.302, 8.288, 12.353], [1.436, 3.488, 6.174], [2.914, 7.088, 13.778], [1.598, 0.621, 12.613], [7.749, 8.847, 8.733], [4.643, 5.321, 17.082], [5.152, 1.0, 10.218], [1.432, 7.477, 11.606], [9.06, 3.06, 6.519], [9.16, 4.525, 7.164], [2.323, 1.757, 8.39], [9.648, 4.107, 11.092], [4.079, 4.912, 11.49], [1.429, 6.232, 10.495], [2.502, 4.258, 5.161], [5.231, 5.897, 5.383], [8.819, 7.861, 9.45], [8.108, 4.26, 11.428], [0.892, 1.212, 8.912], [1.892, 6.64, 8.953], [5.186, 7.728, 11.327], [10.158, 2.698, 13.785], [6.396, 6.218, 6.527], [2.518, 8.178, 12.612], [6.425, 4.864, 7.464], [9.197, 1.808, 7.553], [8.403, 7.453, 13.614], [5.918, 7.503, 7.382], [6.14, 3.351, 6.887], [2.119, 2.193, 6.838], [5.834, 2.175, 7.957], [3.018, 2.502, 9.686], [3.899, 4.96, 5.81], [3.851, 8.466, 11.778], [10.445, 3.09, 5.579], [4.702, 3.563, 6.138], [2.879, 1.359, 11.965], [5.271, 1.957, 12.401], [10.509, 5.493, 10.661], [0.959, 1.578, 13.768], [5.171, 6.118, 11.314], [4.193, 2.075, 11.092], [4.789, 3.687, 10.765], [8.976, 0.698, 9.944], [7.493, 2.953, 6.004], [3.921, 4.649, 13.053], [8.173, 7.265, 10.842], [10.054, 8.796, 9.931], [10.164, 3.772, 15.016], [9.209, 6.753, 8.371], [0.376, 6.528, 6.552], [5.028, 0.92, 8.621], [8.542, 9.596, 11.957], [9.854, 1.72, 9.035], [5.696, 10.062, 8.121], [9.309, 6.097, 6.922], [1.32, 4.409, 7.534], [3.802, 5.693, 14.32], [8.102, 9.653, 20.841], [4.517, 8.142, 17.047], [2.849, 1.918, 22.606], [6.353, 3.289, 21.131], [9.668, 5.783, 18.425], [8.076, 8.48, 17.165], [4.604, 5.873, 22.234], [2.809, 8.286, 19.017], [2.852, 3.288, 21.133], [6.131, 9.441, 17.185], [9.852, 8.539, 21.134], [6.428, 0.507, 18.392], [6.355, 4.727, 22.657], [8.055, 1.848, 18.419], [1.082, 6.905, 18.499], [8.101, 7.127, 20.649], [1.104, 5.874, 22.234], [1.1, 7.126, 20.649], [9.852, 7.169, 22.607], [6.267, 8.302, 18.973], [2.838, 9.521, 17.433], [6.354, 9.978, 22.656], [2.858, 4.316, 17.334], [4.484, 0.137, 16.711], [1.06, 5.496, 16.964], [9.884, 3.053, 18.921], [2.849, 7.168, 22.609], [8.064, 3.547, 17.028], [2.852, 8.538, 21.135], [8.104, 5.874, 22.233], [4.597, 7.126, 20.65], [8.017, 6.391, 15.848], [1.102, 0.625, 22.231], [1.102, 9.652, 20.843], [1.164, 1.603, 18.57], [6.613, 5.843, 18.276], [2.933, 0.486, 18.802], [1.204, 2.939, 17.07], [1.098, 1.876, 20.647], [5.267, 6.182, 14.719], [1.183, 0.211, 16.98], [10.039, 4.113, 17.188], [8.128, 7.024, 18.608], [9.852, 9.977, 22.657], [4.596, 1.876, 20.648], [6.477, 4.948, 16.23], [1.104, 4.403, 20.844], [2.853, 9.976, 22.658], [2.846, 3.044, 19.045], [6.35, 1.919, 22.602], [2.839, 5.798, 18.753], [4.682, 6.763, 18.531], [2.855, 4.726, 22.658], [4.603, 0.625, 22.232], [9.85, 1.919, 22.603], [4.603, 4.402, 20.844], [6.35, 7.168, 22.605], [9.853, 3.29, 21.131], [8.774, 1.882, 13.776], [8.103, 0.625, 22.23], [4.602, 9.652, 20.844], [9.83, 0.564, 18.782], [2.83, 4.843, 15.24], [6.352, 8.54, 21.133], [4.664, 1.714, 18.494], [8.098, 1.878, 20.646], [6.319, 2.916, 19.022], [9.928, 9.698, 17.3], [9.854, 4.728, 22.657], [9.934, 8.328, 18.956], [8.103, 4.405, 20.841], [1.192, 8.204, 16.961], [4.054, 2.102, 14.62], [6.593, 4.59, 10.557], [7.0, 3.168, 13.123], [4.238, 2.823, 16.946], [8.792, 0.22, 14.772], [6.768, 8.92, 15.188], [7.898, 2.446, 15.457], [2.043, 9.613, 13.218], [6.371, 3.521, 14.921], [10.873, 6.369, 14.653], [6.495, 0.842, 11.621], [8.477, 0.726, 16.639], [5.57, 7.928, 14.279]]}, "run_times": ["melt and quench of 2 cells with the learned potential PET-MAD, 64 runs (157 atoms): 1,957 to 4,808 s each on 4 vCPUs (AMD EPYC, Intel Xeon).", "r²SCAN relaxation, 126 runs (157 atoms): 85 to 944 s each on 16 vCPUs (AMD EPYC, Intel Xeon).", "HSE06 single point, 4 runs (157 atoms): 383 to 562 s each on 16 vCPUs (AMD EPYC)."]}